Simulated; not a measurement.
{"formula": "La6MnSn2S14", "space_group": "P3", "property": "electronic permittivity and Born charges", "method": {"name": "HSE06 perturbation theory, with the ions held, on the structure from r²SCAN, in its magnetic order", "program": "dft", "known_error": "In our tests of HSE06 on 15 magnetic insulators, beside four in which it gave no value or didn't finish, the electronic permittivity was typically 6% from the measured one, and no crystal's mean error was much over 10%, except in two compounds of Eu, whose values were 20 and 51% too high."}, "notes": ["The indices and the reflectance, at normal incidence, hold well below the gap and above the vibrations, and the polarisability is by Clausius and Mossotti's relation. A single permittivity is a mean over directions, and the single index and the reflectance follow from the mean electronic permittivity. The principal indices are listed lowest first, and the birefringence is their spread.", "Tensors have x along a and y in the plane of a and b, and a Born tensor is that of the atom at its site's listed position, with a row for each direction of the field. An element's sites are numbered in the structure's order.", "The structure's stability wasn't tested in HSE06.", "The values leave out spin–orbit coupling.", "The remaining notes are on the crystal's structure and ground state.", "r²SCAN can choose the wrong magnetic order, or give one to a crystal that really has none."], "caution": "Some of these results are doubtful; see the notes after them.", "structure": {"cell": {"a": 10.364, "c": 6.05}, "sites": [["La", "3d", 0.1338, 0.3559, 0], ["La", "3d", 0.3573, 0.2248, 0.4958], ["Mn", "1a", 0, 0, 0.7218], ["Sn", "1b", "1/3", "2/3", 0.578], ["Sn", "1c", "2/3", "1/3", 0.0703], ["S", "1b", "1/3", "2/3", 0.189], ["S", "1c", "2/3", "1/3", 0.6821], ["S", "3d", 0.0921, 0.2451, 0.4837], ["S", "3d", 0.092, 0.5755, 0.7423], ["S", "3d", 0.2443, 0.15, 0.9537], ["S", "3d", 0.5145, 0.0924, 0.236]], "relaxed_in": "r²SCAN", "starting_structure": "a guess, made by putting other elements into another crystal's structure, and relaxing or resizing it with learned potentials"}, "values": {"electronic_permittivity": 6.27, "refractive_index": 2.5, "principal_refractive_indices": [2.5, 2.5, 2.51], "birefringence": 0.01, "reflectance_below_the_gap": 0.184, "electronic_polarisability_Å3_per_formula_unit": 85.6, "electronic_permittivity_tensor": [[6.25, 0, 0], [0, 6.25, 0], [0, 0, 6.3]], "born_charges_e": [{"site": "La1", "mean": 4.21, "tensor": [[3.83, -0.11, -0.36], [0.01, 4.9, -0.38], [-0.24, 0.31, 3.92]]}, {"site": "La2", "mean": 4.18, "tensor": [[4.6, 0.44, -0.7], [0.58, 4.16, -0.02], [-0.36, 0.01, 3.77]]}, {"site": "Mn", "mean": 2.21, "tensor": [[2.26, -0.05, 0], [0.05, 2.26, 0], [0, 0, 2.1]]}, {"site": "Sn1", "mean": 3.19, "tensor": [[3.04, 0.15, 0], [-0.15, 3.04, 0], [0, 0, 3.49]]}, {"site": "Sn2", "mean": 3.22, "tensor": [[3.06, 0.14, 0], [-0.14, 3.06, 0], [0, 0, 3.53]]}, {"site": "S1", "mean": -2.23, "tensor": [[-2.04, -0.07, 0], [0.07, -2.04, 0], [0, 0, -2.6]]}, {"site": "S2", "mean": -2.17, "tensor": [[-2.03, -0.04, 0], [0.04, -2.03, 0], [0, 0, -2.47]]}, {"site": "S3", "mean": -2.7, "tensor": [[-3.31, -0.13, -0.14], [-0.3, -2.03, 0.47], [-0.06, 0.47, -2.76]]}, {"site": "S4", "mean": -2.19, "tensor": [[-2.56, 0.18, -0.2], [0.26, -2.28, 0.16], [-0.33, 0.09, -1.74]]}, {"site": "S5", "mean": -2.65, "tensor": [[-2.47, 0.73, -0.18], [0.59, -2.8, -0.06], [-0.18, -0.1, -2.68]]}, {"site": "S6", "mean": -2.25, "tensor": [[-2.58, -0.28, -0.23], [-0.23, -2.32, -0.11], [-0.27, -0.25, -1.85]]}]}, "ground_state": {"method": "r²SCAN", "program": "dft", "energy_above_hull_meV_per_atom": 0, "magnetic_order": "ferromagnetic", "kind_of_order_is_decided_in_this_method": false}, "notes_on_the_results": {"notes": ["Those differ slightly, which adds to the error of any difference between the runs, and can by itself fail a check.", "The field's first k-mesh was too coarse, so HSE06's response is from a finer one.", "The remaining notes are on the crystal's structure and ground state.", "The magnetic order is undecided, since the lowest states are too close to rank with confidence.", "The gap depends on the order: in r²SCAN and on the same k-points, another state, with opposed spins and no net moment, has a gap that is 0.14 eV wider.", "Without a U, the gap in r²SCAN of a compound with moments on an open d shell can be several times too narrow."]}, "run_times": {"this_property": ["HSE06 single point (23 atoms, 9 k-points, spin-polarised): 60 s on 16 vCPUs (AMD EPYC).", "HSE06 DFPT permittivity and Born charges with their ground state (23 atoms, 9 k-points, spin-polarised): 24 min on 32 vCPUs (AMD EPYC).", "PBEsol+U single point (23 atoms, 24 k-points, spin-polarised): 19 s on 4 vCPUs (AMD EPYC).", "PBEsol+U single point (23 atoms, 72 k-points, spin-polarised): 17 s on 16 vCPUs (AMD EPYC).", "PBEsol+U single point with band energies, 2 runs (23 atoms, 72 k-points, spin-polarised): 34 s (bands at 33 k-points) and 41 s (bands at 29 k-points) on 16 vCPUs (AMD EPYC).", "PBEsol+U DFPT permittivity and Born charges with their ground state (23 atoms, 9 k-points, spin-polarised): 1.7 min on 16 vCPUs (AMD EPYC).", "PBEsol+U DFPT permittivity and Born charges with their ground state (23 atoms, 36 k-points, further k-points of its own for the field's response, spin-polarised): 2.1 min on 16 vCPUs (AMD EPYC).", "HSE06 DFPT permittivity and Born charges with their ground state (23 atoms, 36 k-points, further k-points of its own for the field's response, spin-polarised): 15 min on 32 vCPUs (AMD EPYC).", "Together these used 23 vCPU-hours."]}}